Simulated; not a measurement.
{"formula": "KZrVF7", "space_group": "Pnna", "property": "infrared spectrum", "method": {"name": "r²SCAN+U (U = 1 eV on V), from the harmonic vibrations at Γ and the Born charges, with those charges from Berry phases, and with the electronic permittivity in HSE06", "program": "dft", "known_error": "In our tests of r²SCAN on 200 measured infrared and Raman lines of 41 crystals, half of the frequencies were within 1.6% and nine in ten within 7%, soft ones worst, but no intensity was compared with a measurement; none of those tests was on a magnet."}, "notes": ["In our tests HSE06's electronic permittivity was 5% below the measured one in MnO, and 7 to 25% below PBEsol+U's in four oxides.", "By symmetry, the optical modes are 13Ag + 16B1g + 17B2g + 14B3g, seen in Raman spectra alone; 15B1u + 16B2u + 13B3u, seen in infrared spectra alone; and 13Au, seen in neither.", "Only a few kinds of bond are examined in naming a mode's motion, so it may also stretch others.", "The lines are at their harmonic, transverse frequencies. Stability away from Γ wasn't calculated. Intensities are areas, averaged over directions and for a mole of the formula as it's written. A relative one has the largest as 100, and is null where symmetry forbids the line. Brackets give the direction of the field that is absorbed. Only the main shares of the kinetic energy are given.", "The remaining notes are on the crystal's structure and ground state.", "In our tests on five chlorides and bromides, the gap in r²SCAN with a U was up to 1.5 eV too narrow. We have tested no fluoride, whose gap may be several eV too narrow.", "r²SCAN+U can choose the wrong magnetic order, or give one to a crystal that really has none."], "caution": "Some of these results are doubtful; see the notes after them.", "structure": {"cell": {"a": 11.156, "b": 7.847, "c": 6.413}, "sites": [["K", "4c", 0.25, 0, 0.2291], ["Zr", "4d", 0.594, 0.25, 0.25], ["V", "4d", 0.9028, 0.25, 0.25], ["F", "4d", 0.4149, 0.25, 0.25], ["F", "8e", 0.0444, 0.1846, 0.446], ["F", "8e", 0.1042, 0.0035, 0.8478], ["F", "8e", 0.251, 0.2049, 0.5689]], "relaxed_in": "r²SCAN+U (U = 1 eV on V)", "starting_structure": "a measured one from the Crystallography Open Database"}, "values": {"infrared_active_lines": 44, "strongest_line_cm-1": 482, "its_intensity_km_per_mol": 682, "total_intensity_km_per_mol": 2875, "highest_polar_longitudinal_frequency_cm-1": 608, "lines": [{"frequency_cm-1": 20, "symmetry": "B2g", "relative_intensity": null, "raman_active": true, "kinetic_energy": "K 41%, F 36%, Zr 16%"}, {"frequency_cm-1": 36, "symmetry": "B2u (∥ b)", "relative_intensity": 0, "raman_active": false, "kinetic_energy": "F 66%, K 27%"}, {"frequency_cm-1": 46, "symmetry": "B1u (∥ c)", "relative_intensity": 0, "raman_active": false, "kinetic_energy": "F 62%, Zr 19%, V 19%"}, {"frequency_cm-1": 59, "symmetry": "B2u (∥ b)", "relative_intensity": 1, "raman_active": false, "kinetic_energy": "K 63%, F 25%"}, {"frequency_cm-1": 65, "symmetry": "B2g", "relative_intensity": null, "raman_active": true, "kinetic_energy": "K 64%, F 28%"}, {"frequency_cm-1": 68, "symmetry": "B1g", "relative_intensity": null, "raman_active": true, "kinetic_energy": "F 84%"}, {"frequency_cm-1": 70, "symmetry": "B2g", "relative_intensity": null, "raman_active": true, "kinetic_energy": "F 64%, Zr 24%"}, {"frequency_cm-1": 71, "symmetry": "B2u (∥ b)", "relative_intensity": 0, "raman_active": false, "kinetic_energy": "F 62%, K 21%"}, {"frequency_cm-1": 74, "symmetry": "Ag", "relative_intensity": null, "raman_active": true, "kinetic_energy": "F 42%, Zr 36%, V 21%"}, {"frequency_cm-1": 83, "symmetry": "B1u (∥ c)", "relative_intensity": 1, "raman_active": false, "kinetic_energy": "F 80%"}, {"frequency_cm-1": 84, "symmetry": "B2g", "relative_intensity": null, "raman_active": true, "kinetic_energy": "F 47%, K 25%, Zr 17%"}, {"frequency_cm-1": 85, "symmetry": "B3u (∥ a)", "relative_intensity": 7, "raman_active": false, "kinetic_energy": "K 87%"}, {"frequency_cm-1": 89, "symmetry": "B3g", "relative_intensity": null, "raman_active": true, "kinetic_energy": "K 95%"}, {"frequency_cm-1": 91, "symmetry": "B1g", "relative_intensity": null, "raman_active": true, "kinetic_energy": "F 63%, Zr 24%"}, {"frequency_cm-1": 97, "symmetry": "B1u (∥ c)", "relative_intensity": 2, "raman_active": false, "kinetic_energy": "F 89%"}, {"frequency_cm-1": 98, "symmetry": "B2g", "relative_intensity": null, "raman_active": true, "kinetic_energy": "F 51%, V 40%"}, {"frequency_cm-1": 100, "symmetry": "B1g", "relative_intensity": null, "raman_active": true, "kinetic_energy": "F 61%, K 19%"}, {"frequency_cm-1": 104, "symmetry": "B1u (∥ c)", "relative_intensity": 7, "raman_active": false, "kinetic_energy": "F 68%, K 15%"}, {"frequency_cm-1": 105, "symmetry": "B3g", "relative_intensity": null, "raman_active": true, "kinetic_energy": "F 71%, Zr 15%"}, {"frequency_cm-1": 109, "symmetry": "Au", "relative_intensity": null, "raman_active": false, "kinetic_energy": "K 51%, F 44%"}, {"frequency_cm-1": 113, "symmetry": "Ag", "relative_intensity": null, "raman_active": true, "kinetic_energy": "K 97%"}, {"frequency_cm-1": 113, "symmetry": "B1g", "relative_intensity": null, "raman_active": true, "kinetic_energy": "F 35%, Zr 32%, K 26%"}, {"frequency_cm-1": 115, "symmetry": "B2g", "relative_intensity": null, "raman_active": true, "kinetic_energy": "F 83%"}, {"frequency_cm-1": 117, "symmetry": "Au", "relative_intensity": null, "raman_active": false, "kinetic_energy": "K 48%, F 47%"}, {"frequency_cm-1": 120, "symmetry": "B2u (∥ b)", "relative_intensity": 0, "raman_active": false, "kinetic_energy": "F 66%, K 21%"}, {"frequency_cm-1": 121, "symmetry": "B1g", "relative_intensity": null, "raman_active": true, "kinetic_energy": "F 43%, K 35%, Zr 18%"}, {"frequency_cm-1": 126, "symmetry": "B3u (∥ a)", "relative_intensity": 0, "raman_active": false, "kinetic_energy": "F 87%"}, {"frequency_cm-1": 133, "symmetry": "Ag", "relative_intensity": null, "raman_active": true, "kinetic_energy": "F 100%"}, {"frequency_cm-1": 136, "symmetry": "B1u (∥ c)", "relative_intensity": 4, "raman_active": false, "kinetic_energy": "K 56%, F 30%"}, {"frequency_cm-1": 137, "symmetry": "B2u (∥ b)", "relative_intensity": 2, "raman_active": false, "kinetic_energy": "K 50%, F 45%"}, {"frequency_cm-1": 139, "symmetry": "B3g", "relative_intensity": null, "raman_active": true, "kinetic_energy": "K 70%, F 25%"}, {"frequency_cm-1": 143, "symmetry": "Au", "relative_intensity": null, "raman_active": false, "kinetic_energy": "F 80%, Zr 19%"}, {"frequency_cm-1": 145, "symmetry": "B3g", "relative_intensity": null, "raman_active": true, "kinetic_energy": "F 76%, Zr 20%"}, {"frequency_cm-1": 145, "symmetry": "B1g", "relative_intensity": null, "raman_active": true, "kinetic_energy": "F 69%, V 30%"}, {"frequency_cm-1": 147, "symmetry": "B2g", "relative_intensity": null, "raman_active": true, "kinetic_energy": "K 53%, F 44%"}, {"frequency_cm-1": 147, "symmetry": "B2u (∥ b)", "relative_intensity": 0, "raman_active": false, "kinetic_energy": "F 71%, V 25%"}, {"frequency_cm-1": 149, "symmetry": "B3u (∥ a)", "relative_intensity": 0, "raman_active": false, "kinetic_energy": "F 70%, K 27%"}, {"frequency_cm-1": 159, "symmetry": "Au", "relative_intensity": null, "raman_active": false, "kinetic_energy": "F 87%"}, {"frequency_cm-1": 162, "symmetry": "B3u (∥ a)", "relative_intensity": 4, "raman_active": false, "kinetic_energy": "F 52%, K 47%"}, {"frequency_cm-1": 164, "symmetry": "Ag", "relative_intensity": null, "raman_active": true, "kinetic_energy": "F 90%"}, {"frequency_cm-1": 167, "symmetry": "B3g", "relative_intensity": null, "raman_active": true, "kinetic_energy": "F 94%"}, {"frequency_cm-1": 168, "symmetry": "B2g", "relative_intensity": null, "raman_active": true, "kinetic_energy": "F 85%"}, {"frequency_cm-1": 174, "symmetry": "Ag", "relative_intensity": null, "raman_active": true, "kinetic_energy": "F 94%"}, {"frequency_cm-1": 179, "symmetry": "B1g", "relative_intensity": null, "raman_active": true, "kinetic_energy": "V 52%, F 43%"}, {"frequency_cm-1": 179, "symmetry": "B3u (∥ a)", "relative_intensity": 2, "raman_active": false, "kinetic_energy": "F 82%"}, {"frequency_cm-1": 190, "symmetry": "B2u (∥ b)", "relative_intensity": 0, "raman_active": false, "kinetic_energy": "F 79%"}, {"frequency_cm-1": 192, "symmetry": "B1u (∥ c)", "relative_intensity": 0, "raman_active": false, "kinetic_energy": "F 61%, V 23%"}, {"frequency_cm-1": 195, "symmetry": "Au", "relative_intensity": null, "raman_active": false, "kinetic_energy": "F 59%, Zr 30%"}, {"frequency_cm-1": 199, "symmetry": "B1g", "relative_intensity": null, "raman_active": true, "kinetic_energy": "F 69%, Zr 18%"}, {"frequency_cm-1": 201, "symmetry": "B1u (∥ c)", "relative_intensity": 0, "raman_active": false, "kinetic_energy": "F 79%, Zr 17%"}, {"frequency_cm-1": 204, "symmetry": "B3g", "relative_intensity": null, "raman_active": true, "kinetic_energy": "F 56%, Zr 21%"}, {"frequency_cm-1": 205, "symmetry": "B2g", "relative_intensity": null, "raman_active": true, "kinetic_energy": "F 70%, V 15%"}, {"frequency_cm-1": 207, "symmetry": "B2u (∥ b)", "relative_intensity": 5, "raman_active": false, "kinetic_energy": "F 58%, V 27%"}, {"frequency_cm-1": 213, "symmetry": "B2g", "relative_intensity": null, "raman_active": true, "kinetic_energy": "F 92%"}, {"frequency_cm-1": 219, "symmetry": "B2u (∥ b)", "relative_intensity": 4, "raman_active": false, "kinetic_energy": "F 67%, Zr 26%"}, {"frequency_cm-1": 223, "symmetry": "B3u (∥ a)", "relative_intensity": 0, "raman_active": false, "kinetic_energy": "F 98%"}, {"frequency_cm-1": 225, "symmetry": "B2u (∥ b)", "relative_intensity": 19, "raman_active": false, "kinetic_energy": "F 75%, V 15%"}, {"frequency_cm-1": 237, "symmetry": "B1u (∥ c)", "relative_intensity": 0, "raman_active": false, "kinetic_energy": "F 95%"}, {"frequency_cm-1": 243, "symmetry": "Au", "relative_intensity": null, "raman_active": false, "kinetic_energy": "F 99%"}, {"frequency_cm-1": 245, "symmetry": "Au", "relative_intensity": null, "raman_active": false, "kinetic_energy": "F 54%, V 46%"}, {"frequency_cm-1": 246, "symmetry": "B1g", "relative_intensity": null, "raman_active": true, "kinetic_energy": "F 98%"}, {"frequency_cm-1": 247, "symmetry": "B3g", "relative_intensity": null, "raman_active": true, "kinetic_energy": "F 88%"}, {"frequency_cm-1": 251, "symmetry": "B1g", "relative_intensity": null, "raman_active": true, "kinetic_energy": "F 88%"}, {"frequency_cm-1": 258, "symmetry": "Ag", "relative_intensity": null, "raman_active": true, "kinetic_energy": "F 99%"}, {"frequency_cm-1": 260, "symmetry": "B3g", "relative_intensity": null, "raman_active": true, "kinetic_energy": "F 61%, V 32%"}, {"frequency_cm-1": 262, "symmetry": "B3u (∥ a)", "relative_intensity": 3, "raman_active": false, "kinetic_energy": "F 38%, Zr 37%, V 25%"}, {"frequency_cm-1": 286, "symmetry": "Ag", "relative_intensity": null, "raman_active": true, "kinetic_energy": "F 59%, Zr 30%"}, {"frequency_cm-1": 287, "symmetry": "B1u (∥ c)", "relative_intensity": 6, "raman_active": false, "kinetic_energy": "F 44%, Zr 33%, V 24%"}, {"frequency_cm-1": 309, "symmetry": "B1g", "relative_intensity": null, "raman_active": true, "kinetic_energy": "F 98%"}, {"frequency_cm-1": 311, "symmetry": "B2u (∥ b)", "relative_intensity": 0, "raman_active": false, "kinetic_energy": "F 100%"}, {"frequency_cm-1": 314, "symmetry": "B2g", "relative_intensity": null, "raman_active": true, "kinetic_energy": "F 61%, Zr 27%"}, {"frequency_cm-1": 329, "symmetry": "B2u (∥ b)", "relative_intensity": 0, "raman_active": false, "kinetic_energy": "V 56%, Zr 23%, F 20%", "motion": "stretches V–F"}, {"frequency_cm-1": 330, "symmetry": "B2g", "relative_intensity": null, "raman_active": true, "kinetic_energy": "F 64%, V 32%"}, {"frequency_cm-1": 332, "symmetry": "B3g", "relative_intensity": null, "raman_active": true, "kinetic_energy": "F 74%, V 17%"}, {"frequency_cm-1": 333, "symmetry": "B1u (∥ c)", "relative_intensity": 16, "raman_active": false, "kinetic_energy": "F 77%, V 21%"}, {"frequency_cm-1": 339, "symmetry": "Ag", "relative_intensity": null, "raman_active": true, "kinetic_energy": "F 68%, V 32%"}, {"frequency_cm-1": 340, "symmetry": "B2g", "relative_intensity": null, "raman_active": true, "kinetic_energy": "F 89%", "motion": "stretches Zr–F"}, {"frequency_cm-1": 342, "symmetry": "B3u (∥ a)", "relative_intensity": 13, "raman_active": false, "kinetic_energy": "F 71%, V 28%"}, {"frequency_cm-1": 344, "symmetry": "Au", "relative_intensity": null, "raman_active": false, "kinetic_energy": "F 78%, V 15%"}, {"frequency_cm-1": 344, "symmetry": "B1u (∥ c)", "relative_intensity": 0, "raman_active": false, "kinetic_energy": "F 81%", "motion": "stretches Zr–F and V–F"}, {"frequency_cm-1": 354, "symmetry": "B1u (∥ c)", "relative_intensity": 1, "raman_active": false, "kinetic_energy": "V 42%, F 40%, Zr 17%"}, {"frequency_cm-1": 360, "symmetry": "B2g", "relative_intensity": null, "raman_active": true, "kinetic_energy": "V 49%, F 33%, Zr 18%", "motion": "stretches V–F"}, {"frequency_cm-1": 375, "symmetry": "B1g", "relative_intensity": null, "raman_active": true, "kinetic_energy": "V 42%, F 41%, Zr 18%", "motion": "stretches V–F"}, {"frequency_cm-1": 379, "symmetry": "B2u (∥ b)", "relative_intensity": 1, "raman_active": false, "kinetic_energy": "F 78%", "motion": "stretches Zr–F"}, {"frequency_cm-1": 386, "symmetry": "B1g", "relative_intensity": null, "raman_active": true, "kinetic_energy": "F 88%"}, {"frequency_cm-1": 391, "symmetry": "Ag", "relative_intensity": null, "raman_active": true, "kinetic_energy": "F 78%, V 16%", "motion": "stretches V–F and Zr–F"}, {"frequency_cm-1": 394, "symmetry": "B3u (∥ a)", "relative_intensity": 85, "raman_active": false, "kinetic_energy": "F 78%, V 16%", "motion": "stretches V–F and Zr–F"}, {"frequency_cm-1": 399, "symmetry": "B2g", "relative_intensity": null, "raman_active": true, "kinetic_energy": "F 84%"}, {"frequency_cm-1": 402, "symmetry": "Au", "relative_intensity": null, "raman_active": false, "kinetic_energy": "F 96%", "motion": "stretches Zr–F"}, {"frequency_cm-1": 402, "symmetry": "B2u (∥ b)", "relative_intensity": 6, "raman_active": false, "kinetic_energy": "F 76%, Zr 18%", "motion": "stretches Zr–F"}, {"frequency_cm-1": 403, "symmetry": "B1u (∥ c)", "relative_intensity": 33, "raman_active": false, "kinetic_energy": "F 83%"}, {"frequency_cm-1": 419, "symmetry": "B1g", "relative_intensity": null, "raman_active": true, "kinetic_energy": "F 56%, Zr 29%, V 15%", "motion": "stretches Zr–F"}, {"frequency_cm-1": 433, "symmetry": "B3g", "relative_intensity": null, "raman_active": true, "kinetic_energy": "F 98%", "motion": "stretches Zr–F and V–F"}, {"frequency_cm-1": 433, "symmetry": "B3u (∥ a)", "relative_intensity": 5, "raman_active": false, "kinetic_energy": "F 83%", "motion": "stretches Zr–F and V–F"}, {"frequency_cm-1": 435, "symmetry": "Ag", "relative_intensity": null, "raman_active": true, "kinetic_energy": "F 80%", "motion": "stretches Zr–F and V–F"}, {"frequency_cm-1": 448, "symmetry": "B1u (∥ c)", "relative_intensity": 45, "raman_active": false, "kinetic_energy": "F 90%", "motion": "stretches Zr–F and V–F"}, {"frequency_cm-1": 448, "symmetry": "B2u (∥ b)", "relative_intensity": 3, "raman_active": false, "kinetic_energy": "F 88%", "motion": "stretches V–F and Zr–F"}, {"frequency_cm-1": 449, "symmetry": "B1g", "relative_intensity": null, "raman_active": true, "kinetic_energy": "F 87%", "motion": "stretches V–F and Zr–F"}, {"frequency_cm-1": 450, "symmetry": "B2g", "relative_intensity": null, "raman_active": true, "kinetic_energy": "F 90%", "motion": "stretches Zr–F"}, {"frequency_cm-1": 451, "symmetry": "B3g", "relative_intensity": null, "raman_active": true, "kinetic_energy": "F 96%", "motion": "stretches Zr–F"}, {"frequency_cm-1": 460, "symmetry": "Au", "relative_intensity": null, "raman_active": false, "kinetic_energy": "F 93%"}, {"frequency_cm-1": 476, "symmetry": "Ag", "relative_intensity": null, "raman_active": true, "kinetic_energy": "F 100%", "motion": "stretches V–F and Zr–F"}, {"frequency_cm-1": 482, "symmetry": "B2u (∥ b)", "relative_intensity": 100, "raman_active": false, "kinetic_energy": "F 81%, Zr 16%", "motion": "stretches Zr–F and V–F"}, {"frequency_cm-1": 484, "symmetry": "Au", "relative_intensity": null, "raman_active": false, "kinetic_energy": "F 90%", "motion": "stretches V–F and Zr–F"}, {"frequency_cm-1": 485, "symmetry": "B1u (∥ c)", "relative_intensity": 6, "raman_active": false, "kinetic_energy": "F 80%, Zr 18%", "motion": "stretches Zr–F"}, {"frequency_cm-1": 486, "symmetry": "B3u (∥ a)", "relative_intensity": 21, "raman_active": false, "kinetic_energy": "F 93%", "motion": "stretches Zr–F"}, {"frequency_cm-1": 486, "symmetry": "B2g", "relative_intensity": null, "raman_active": true, "kinetic_energy": "F 79%, Zr 20%", "motion": "stretches Zr–F"}, {"frequency_cm-1": 492, "symmetry": "B1g", "relative_intensity": null, "raman_active": true, "kinetic_energy": "F 76%, Zr 23%", "motion": "stretches Zr–F"}, {"frequency_cm-1": 501, "symmetry": "B3g", "relative_intensity": null, "raman_active": true, "kinetic_energy": "F 92%", "motion": "stretches V–F and Zr–F"}, {"frequency_cm-1": 509, "symmetry": "Ag", "relative_intensity": null, "raman_active": true, "kinetic_energy": "F 90%", "motion": "stretches Zr–F"}, {"frequency_cm-1": 516, "symmetry": "B3g", "relative_intensity": null, "raman_active": true, "kinetic_energy": "F 74%, Zr 20%", "motion": "stretches Zr–F"}, {"frequency_cm-1": 537, "symmetry": "B3u (∥ a)", "relative_intensity": 8, "raman_active": false, "kinetic_energy": "F 98%", "motion": "stretches Zr–F and V–F"}, {"frequency_cm-1": 560, "symmetry": "Au", "relative_intensity": null, "raman_active": false, "kinetic_energy": "F 93%", "motion": "stretches Zr–F"}, {"frequency_cm-1": 576, "symmetry": "B3u (∥ a)", "relative_intensity": 6, "raman_active": false, "kinetic_energy": "F 99%", "motion": "stretches Zr–F"}, {"frequency_cm-1": 577, "symmetry": "Ag", "relative_intensity": null, "raman_active": true, "kinetic_energy": "F 99%", "motion": "stretches Zr–F"}, {"frequency_cm-1": 586, "symmetry": "B3g", "relative_intensity": null, "raman_active": true, "kinetic_energy": "F 93%", "motion": "stretches Zr–F"}, {"frequency_cm-1": 602, "symmetry": "Au", "relative_intensity": null, "raman_active": false, "kinetic_energy": "F 81%", "motion": "stretches Zr–F"}]}, "ground_state": {"method": "r²SCAN+U", "program": "dft", "energy_above_hull_meV_per_atom": 7, "magnetic_order": "ferromagnetic", "kind_of_order_is_decided_in_this_method": false}, "notes_on_the_results": {"notes": ["The second strongest line, at 394 cm⁻¹, is 85% as strong as the strongest, so a small error could make them change places.", "The Born charges, as means over directions and each element's atoms, are 1.25 for K, 4.62 for Zr, 2.14 for V and −1.14 for F. A line's dipole needn't follow from the mean Born charges, since their principal values run from −2.20 to −0.61 for F.", "The lowest vibration at Γ, at 20 cm⁻¹, is too near zero to tell whether the crystal would distort.", "The remaining notes are on the crystal's structure and ground state.", "The magnetic order is undecided, since the lowest states are too close to rank with confidence."]}, "run_times": {"this_property": ["r²SCAN+U finite-difference Γ-point phonons with their ground state (40 atoms, 36 k-points, spin-polarised): 23 min on 16 vCPUs (Intel Xeon).", "r²SCAN+U single point with Berry-phase polarisation, 31 runs (40 atoms, 60 k-points, spin-polarised): 37 s to 2.9 min each on 16 vCPUs, summing to 59 min.", "HSE06 single point (40 atoms, 12 k-points, spin-polarised): 78 s on 16 vCPUs (AMD EPYC).", "HSE06 DFPT permittivity and Born charges with their ground state (40 atoms, 12 k-points, further k-points of its own for the field's response, spin-polarised): 19 min on 32 vCPUs (Intel Xeon).", "Together these used 33 vCPU-hours."]}}